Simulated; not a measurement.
{"formula": "VBe2", "space_group": "P6_3/mmc", "property": "optical response and colour of a metal", "method": {"name": "r²SCAN", "program": "dft", "known_error": "In our tests on 21 metals, its reflectance near 633 nm missed the measured one by 4 percentage points in the median, but by 19 to 28 in copper, TiN and AuAl₂, and in an earlier test by 38 in VN."}, "notes": ["The spectrum is that of independent particles, without local fields or spin–orbit coupling. The free electrons' damping isn't calculated, but taken as 0.1 eV. The transitions between bands are smeared by 0.1 eV, and their lifetimes, which would smooth peaks and dips, are left out.", "A reflectance is a flat surface's at normal incidence, and the colour is that of its mirror reflection in daylight. They and ε are means over polarisations. The film is free-standing and has that mean ε, and the sunlight is AM1.5G. The sphere is far smaller than the wavelength, and a value for a range is a mean over photon energy.", "These are the figures of the magnetic order that is given, and can change much with that order. The plasma energy and colour can be far off if the moments are false.", "The lowest plasmon is taken as the first energy at which ε₁ rises through zero with an ε₂ under 2, or under 5 if that zero is sharp. The strongest peak of energy loss can lie far higher. Over 8 eV ε₁ often grazes zero, so the plasmon can be many eV wide, and another zero could have counted. Its energy hasn't been tested against measurement."], "caution": "The crystal's structure or ground state is in some doubt; see the notes after the results.", "structure": {"cell": {"a": 4.347, "c": 7.099}, "sites": [["V", "4f", "1/3", "2/3", 0.0654], ["Be", "2a", 0, 0, 0], ["Be", "6h", 0.8297, 0.6594, 0.25]], "relaxed_in": "r²SCAN", "starting_structure": "a calculated one from the Materials Project"}, "values": {"unscreened_plasma_energy_of_free_electrons_eV": 2.88, "least_unscreened_plasma_energy_over_polarisations_eV": 2.81, "polarisation_of_plasmon_and_onset": "none, as they are those of the mean ε", "lowest_plasmon_eV": 20.54, "interband_onset_eV": null, "reflectance_percent": {"450 nm": 56, "550 nm": 58, "633 nm": 59, "650 nm": 60}, "permittivity_at_633_nm": {"ε1": -2.4, "ε2": 26}, "interband_ε2": {"0.5 eV": 65, "0.75 eV": 50, "1 eV": 40, "1.25 eV": 41, "1.5 eV": 36, "2 eV": 25, "3 eV": 15, "5 eV": 7.3}, "plasmonic_quality_−ε1/ε2_at_633_nm": 0.09, "colour_CIELAB": {"L*": 81, "a*": -2, "b*": 2, "C*": 3}, "sunlight_absorbed_by_an_opaque_piece_percent": 39, "daylight_through_a_10_nm_film_percent": 18, "width_of_hyperbolic_range_eV": 0.0, "absorption_of_a_small_sphere_in_water_um2_per_um3": {"400 to 700 nm": 14, "700 to 1350 nm": 3.6}, "mean_interband_ε2_from_800_to_2500_nm": 45}, "ground_state": {"method": "r²SCAN", "program": "dft", "energy_above_hull_meV_per_atom": 0, "magnetic_order": "antiferromagnetic", "kind_of_order_is_decided_in_this_method": false}, "notes_on_the_results": {"notes": ["The free electrons' plasma energy is 2.88 eV (2.9 across c and 2.8 along c). The mean ε₁ first rises through zero at 0.45 eV, but with an ε₂ of 77 that is too damped to count as a plasmon. The lowest zero that is sharp, or has little loss, is the plasmon at 20.54 eV. By axis, the lowest plasmons are: none under 8 eV (a zero at 0.49 eV is too damped) across c and 6.79 eV (a zero at 0.37 eV is too damped) along c.", "The mean ε₂ of the transitions between bands is already over 1 at 0.3 eV, the lowest energy that is looked at, so no onset is given. A clear window, in which it stays under 1 just above the plasmon, is looked for only where the plasmon lies under 5 eV.", "At 633 nm, depending on the polarisation, it reflects 61% across c and 56% along c, a contrast of 4 points by the unrounded values.", "The absorption of a small sphere of it in water has no strong, clear peak between 0.5 and 5 eV, but rises to 69 μm² per μm³ by 5 eV. The sphere's plasmon needs ε₁ near −3.5 and a small ε₂.", "From 0.78 eV to 1.84 eV, ε₁ is negative for one polarisation and positive for another, and that is the widest of several such stretches. But to count as hyperbolic it has to be larger in size than ε₂ in both, and no such range is 0.05 eV wide. Within that stretch it comes nearest at 1.04 eV, where ε is 22 + 35i across c and −19 + 49i along c.", "The remaining notes are on the crystal's structure and ground state.", "The magnetic order is undecided, since the lowest states are too close to rank with confidence. DFT often gives a metal weak moments that the real one lacks, so this one's may not be real."]}, "run_times": {"this_property": ["r²SCAN single point with independent-particle optics (12 atoms, 1,008 k-points, 61 empty bands, spin-polarised): 6.0 min on 16 vCPUs (AMD EPYC)."]}}